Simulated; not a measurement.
{"formula": "Y4Ru3Pt", "space_group": "P4/mmm", "property": "optical response and colour of a metal", "method": {"name": "r²SCAN", "program": "dft", "known_error": "In our tests on 21 metals, its reflectance near 633 nm missed the measured one by 4 percentage points in the median, but by 19 to 28 in copper, TiN and AuAl₂, and in an earlier test by 38 in VN."}, "notes": ["The spectrum is that of independent particles, without local fields or spin–orbit coupling. The free electrons' damping isn't calculated, but taken as 0.1 eV. The transitions between bands are smeared by 0.1 eV, and their lifetimes, which would smooth peaks and dips, are left out.", "A reflectance is a flat surface's at normal incidence, and the colour is that of its mirror reflection in daylight. They and ε are means over polarisations. The film is free-standing and has that mean ε, and the sunlight is AM1.5G. The sphere is far smaller than the wavelength, and a value for a range is a mean over photon energy. The dip is the lowest clear local minimum from 390 to 750 nm, and its place is only rough.", "The lowest plasmon is taken as the first energy at which ε₁ rises through zero with an ε₂ under 2, or under 5 if that zero is sharp. The strongest peak of energy loss can lie far higher. Over 8 eV ε₁ often grazes zero, so the plasmon can be many eV wide, and another zero could have counted. Its energy hasn't been tested against measurement."], "structure": {"cell": {"a": 4.823, "c": 6.827}, "sites": [["Y", "4i", 0, 0.5, 0.2458], ["Ru", "1a", 0, 0, 0], ["Ru", "1b", 0, 0, 0.5], ["Ru", "1c", 0.5, 0.5, 0], ["Pt", "1d", 0.5, 0.5, 0.5]], "relaxed_in": "r²SCAN", "starting_structure": "a calculated one from the Alexandria database"}, "values": {"unscreened_plasma_energy_of_free_electrons_eV": 5.27, "polarisation_of_plasmon_and_onset": "none, as they are those of the mean ε", "lowest_plasmon_eV": 11.55, "interband_onset_eV": null, "reflectance_percent": {"450 nm": 38, "550 nm": 45, "633 nm": 52, "650 nm": 53}, "permittivity_at_633_nm": {"ε1": -3.4, "ε2": 12}, "dip_in_reflectance": {"wavelength_nm": 400, "reflectance_percent": 37}, "interband_ε2": {"0.5 eV": 116, "0.75 eV": 40, "1 eV": 21, "1.25 eV": 14, "1.5 eV": 14, "2 eV": 11, "3 eV": 9.9, "5 eV": 9.2}, "plasmonic_quality_−ε1/ε2_at_633_nm": 0.3, "colour_CIELAB": {"L*": 73, "a*": 3, "b*": 8, "C*": 8}, "sunlight_absorbed_by_an_opaque_piece_percent": 40, "daylight_through_a_10_nm_film_percent": 39, "width_of_hyperbolic_range_eV": 0.0, "absorption_of_a_small_sphere_in_water_um2_per_um3": {"400 to 700 nm": 21, "700 to 1350 nm": 6.8}, "mean_interband_ε2_from_800_to_2500_nm": 33}, "ground_state": {"method": "r²SCAN", "program": "dft", "energy_above_hull_meV_per_atom": 21, "magnetic_order": "none"}, "notes_on_the_results": {"notes": ["The free electrons' plasma energy is 5.27 eV (5.3 across c and 5.2 along c). The mean ε₁ first rises through zero at 2.35 eV, but with an ε₂ of 10 that is too damped to count as a plasmon. The lowest zero that is sharp, or has little loss, is the plasmon at 11.55 eV.", "Up to 8 eV, the mean ε₂ of the transitions between bands has local peaks of 15 at 3.8 eV and 8.7 at 6.4 eV. It is already over 1 at 0.3 eV, the lowest energy that is looked at, so no onset is given. A clear window, in which it stays under 1 just above the plasmon, is looked for only where the plasmon lies under 5 eV.", "At 633 nm, depending on the polarisation, it reflects 51% across c and 54% along c, a contrast of 4 points by the unrounded values.", "The absorption of a small sphere of it in water has no strong, clear peak between 0.5 and 5 eV, but rises to 58 μm² per μm³ by 5 eV. The sphere's plasmon needs ε₁ near −3.5 and a small ε₂.", "From 6.01 eV to 6.21 eV, ε₁ is negative for one polarisation and positive for another, and that is the widest of several such stretches. But to count as hyperbolic it has to be larger in size than ε₂ in both, and no such range is 0.05 eV wide. Within that stretch it comes nearest at 6.08 eV, where ε is −0.36 + 7.5i across c and 0.23 + 7.3i along c.", "The remaining notes are on the crystal's structure and ground state.", "Another structure of this formula, one built by analogy with a form of Ru₃PtGa₄, in space group Pmmm, lies 6 meV per atom below the crystal."]}, "run_times": {"this_property": ["r²SCAN single point with independent-particle optics (8 atoms, 392 k-points, 196-point k-mesh for the optics, 143 bands, k·p interpolation between the k-points): 81 s on 4 vCPUs (AMD EPYC)."]}}